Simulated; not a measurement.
{"formula": "Ra3SrZn2W2O12", "space_group": "R3m", "property": "refractive index and optical absorption", "method": {"name": "r²SCAN by independent particles, moved to HSE06's gap, without excitons, local fields, phonons or spin–orbit coupling", "program": "dft", "known_error": "In our tests on 54 crystals with direct gaps over 1.2 eV, it missed the refractive index measured below the gap by 3% on average, while Abbe numbers were about a quarter too high, and absorption near the edge was often only half the measured."}, "notes": ["If p, d or f levels of W form a band edge, spin–orbit coupling mixes them, which can brighten a weak or forbidden transition, though not one that parity forbids.", "The onsets share the error of HSE06's gap. In our tests on 35 oxides of early transition metals to which it gave over 4 eV, HSE06's gap was always wider than the measured one, mostly an edge of absorption, by 1.0 eV on average.", "Coordinates of k are in the reciprocal axes of the conventional cell.", "The remaining notes are on the crystal's structure and ground state.", "Nearly all the compounds of Ra from which the hull is built are copies of like elements' compounds, so a missing competing phase is likelier than usual.", "In a wide-gap oxide of Ti, V, Nb, Ta, Mo or W, the gap in r²SCAN is typically 0 to 15% below the measured edge of absorption, by our tests."], "caution": "Some of these results are doubtful; see the notes after them.", "values": {"refractive_index_at_long_wavelengths": 2.13, "electronic_permittivity": 4.54, "refractive_index_at_589_nm": 2.19, "birefringence_at_long_wavelengths": 0.001, "birefringence_at_589_nm": 0.001, "abbe_number": 28, "onset_of_direct_absorption_at_1_per_μm_eV": 4.76, "onset_above_band_gap_eV": 0.29, "onset_of_direct_absorption_at_10_per_μm_eV": 4.91, "direct_absorption_at_589_nm_per_μm": 0, "efficiency_of_an_ideal_solar_cell_0.5_μm_thick_by_direct_absorption_percent": 0.0}, "structure": {"cell": {"a": 5.784, "c": 28.283}, "sites": [["Ra", "3a", 0, 0, 0], ["Ra", "3a", 0, 0, 0.2499], ["Ra", "3a", 0, 0, 0.4997], ["Sr", "3a", 0, 0, 0.7496], ["Zn", "3a", 0, 0, 0.3754], ["Zn", "3a", 0, 0, 0.8739], ["W", "3a", 0, 0, 0.1236], ["W", "3a", 0, 0, 0.6263], ["O", "9b", 0.1571, 0.8429, 0.5864], ["O", "9b", 0.1578, 0.8422, 0.0849], ["O", "9b", 0.174, 0.826, 0.8293], ["O", "9b", 0.1775, 0.8225, 0.333]], "relaxed_in": "r²SCAN", "starting_structure": "a guess, made by putting other elements into another crystal's structure, with its cell estimated from like compounds, by learned potentials and a fit to DFT's volumes"}, "ground_state": {"method": "r²SCAN", "program": "dft", "energy_above_hull_meV_per_atom": 31, "magnetic_order": "none"}, "notes_on_the_results": {"notes": ["Every transition is moved up by 1.08 eV, which makes the least direct gap 4.54 eV, as in HSE06. The band gap in HSE06 is 4.47 eV, and without phonons nothing is absorbed between the two. The calculated cell is nearly 2 copies of a smaller one, whose bands it folds together, so the least direct gap here may be an indirect gap of that smaller cell.", "The transition across r²SCAN's least direct gap, at the zone-boundary point k = (0, 0.5, 1) in this cell's folded zone, is forbidden or nearly so: its Kane energy 2|p|²/m is under 0.01 eV. The first transition at that point whose mean Kane energy is 1 eV or more lies 0.86 eV higher.", "Up to 12 eV, the mean ε₂, smoothed by 0.1 eV, has peaks of 8.5 at 6.1 eV and 2.9 at 7.4 eV.", "Spin–orbit coupling, which is left out, narrows the band gap by 0.11 eV, and may move the onsets by as much."]}, "run_times": {"this_property": ["HSE06 single point with band energies (20 atoms, 25 k-points, bands at 5 k-points): 52 s on 32 vCPUs (Intel Xeon).", "r²SCAN single point with independent-particle optics, 2 runs (20 atoms, 64 k-points): 75 s (1 k-point for the optics, 62 empty bands) and 67 min (90 empty bands, k·p interpolation between the k-points) on 4 vCPUs (Intel Xeon).", "Together these used 5.0 vCPU-hours."]}}